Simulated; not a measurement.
{"material": "amorphous In₄₂Si₃₀Mg₁₄Zn₁₄ oxide", "nominal_atomic_percent": {"In": 16.73, "Mg": 5.58, "O": 60.16, "Si": 11.95, "Zn": 5.58}, "how_its_cells_were_made": "The learned potential PET-MAD-S 1.6 cooled 6 melts of about 100 atoms (starting temperature 3400 to 3800 K) at 75 to 85 K/ps, with its pressure corrected to DFT's, to 45% of their starting temperature, and then to 300 K in a few ps. VASP, in r²SCAN+rVV10 without spin, then relaxed each glass's atoms and volume at 0 K. Springs kept the hot anions from pairing. So fast a quench leaves more disorder than a real glass has, and the composition may really crystallise or unmix.", "cell": "Number 1 of 6. One cell's values scatter about the glass's.", "atoms_in_the_cell": {"In": 16, "Mg": 5, "O": 59, "Si": 12, "Zn": 6}, "structure": {"method": "A learned potential's quench, last relaxed in r²SCAN+rVV10 by our DFT code.", "cubic_cell_side_angstrom": 10.699, "positions_angstrom": {"In": [[9.01, 1.12, 3.5], [8.23, 9.19, 1.75], [3.88, 3.19, 10.15], [0.7, 10.05, 1.85], [1.51, 2.76, 1.9], [6.11, 10.04, 6.65], [6.07, 5.97, 5.32], [5.27, 0.06, 1.73], [3.26, 0.67, 7.15], [5.83, 2.66, 7.83], [0.78, 2.13, 8.83], [8.33, 3.83, 9.17], [3.6, 7.76, 6.18], [0.67, 9.34, 5.34], [6.69, 2.52, 0.82], [6.06, 2.31, 4.26]], "Mg": [[9.17, 6.45, 3.97], [0.87, 5.81, 5.73], [5.16, 5.78, 8.73], [3.0, 8.18, 0.51], [0.52, 2.26, 5.63]], "O": [[10.38, 3.8, 9.1], [7.31, 1.84, 9.3], [4.24, 9.7, 0.16], [4.18, 4.11, 7.8], [8.38, 8.3, 10.61], [2.59, 10.62, 5.24], [2.15, 0.69, 2.47], [8.66, 5.92, 9.44], [6.99, 1.38, 2.67], [2.03, 2.72, 7.1], [8.16, 9.85, 3.83], [2.83, 5.05, 10.28], [1.61, 7.65, 6.11], [4.25, 1.56, 8.76], [8.58, 3.34, 0.61], [6.87, 8.38, 5.64], [9.51, 8.04, 5.21], [9.03, 10.63, 9.06], [7.09, 6.13, 0.75], [1.54, 9.5, 0.09], [3.11, 3.96, 2.25], [4.44, 0.9, 3.6], [5.96, 4.03, 9.63], [6.05, 8.93, 2.42], [2.0, 2.14, 10.62], [7.67, 3.7, 7.18], [9.58, 0.12, 1.7], [4.33, 7.08, 1.63], [5.23, 4.04, 4.95], [10.17, 1.45, 7.26], [10.21, 4.06, 5.86], [4.76, 1.86, 0.79], [6.15, 4.05, 2.2], [10.65, 0.55, 4.68], [2.61, 4.87, 5.57], [4.53, 7.46, 4.28], [1.2, 8.71, 3.37], [6.49, 10.09, 8.67], [0.93, 7.0, 9.52], [5.54, 1.31, 6.21], [6.31, 7.25, 9.29], [7.14, 0.04, 0.45], [8.39, 10.29, 6.41], [6.57, 6.5, 3.2], [5.01, 6.51, 6.92], [8.15, 2.66, 4.84], [0.18, 4.63, 1.09], [8.62, 5.0, 2.59], [1.91, 5.34, 7.86], [3.51, 7.26, 9.23], [8.06, 5.39, 5.25], [4.23, 9.43, 7.3], [10.62, 9.45, 7.41], [0.44, 6.12, 3.84], [1.64, 7.03, 1.53], [1.79, 0.26, 8.57], [10.23, 2.79, 2.69], [2.24, 2.39, 4.36], [9.74, 7.65, 2.35]], "Si": [[2.77, 4.2, 7.03], [2.3, 6.19, 9.21], [7.51, 0.23, 9.59], [7.64, 6.97, 10.16], [9.59, 3.95, 1.74], [5.26, 7.57, 2.84], [7.06, 5.34, 2.12], [2.85, 0.93, 3.95], [8.59, 3.93, 5.8], [9.58, 10.68, 7.52], [8.29, 9.06, 5.23], [0.6, 7.29, 2.74]], "Zn": [[2.94, 0.32, 10.21], [3.48, 3.99, 4.11], [0.81, 9.04, 9.07], [5.1, 8.8, 9.31], [2.96, 5.65, 1.55], [10.5, 5.54, 10.09]]}}, "density": {"method": "The volume that VASP's r²SCAN+rVV10 gave after the learned potential's quench.", "known_error": "It was 4% from the measured density (root mean square) in 45 oxide glasses and dense films.", "g_per_cm3": 4.92}, "thermal_conductivity": {"method": "Calculated by the harmonic theory of Allen and Feldman, in r²SCAN+rVV10 without spin, by our plane-wave PAW DFT code. That relaxed the cell's atoms again at its volume, to 0.003 eV/Å, and found its force constants by perturbation theory, at 500 eV and Γ. They were interpolated to 4×4×4 wavevectors, with the long-ranged forces of the Born charges. A mode's diffusivity sums its couplings to the others by the heat flux, and we gave that sum's delta function a Gaussian's standard deviation of 1.2 meV, which is four spacings of the lower half of the modes. The modes have Bose–Einstein statistics, and the structure is frozen at every temperature. Anharmonicity, the long free paths of sound waves, any electrons' heat and a film's interfaces are left out.", "known_error": "It usually reads low, and it failed its check on films. For about 55 bulk oxide glasses at room temperature, it gave a median 0.8 of the measured value, and 0.65 to 1.1 for eight in ten. About a quarter of those were measured as diffusivities, which we multiplied by our own heat capacities. For 19 oxide and nitride films the median was 0.8 too, but that range was 0.5 to 1.6, and it predicted the changes between one laboratory's films no better than assuming none. In–Zn and In–Ga–Zn oxides read 0.45 to 0.75, and no oxide of Hf or Zr could be checked. Other temperatures are nearly unchecked, and the cold values can be much lower still, as Si₃N₄'s was at 100 K.", "at_300_k_w_per_m_k": 0.698, "along_x_y_and_z_at_300_k_w_per_m_k": [0.723, 0.677, 0.694], "by_temperature_w_per_m_k": {"100 K": 0.389, "150 K": 0.515, "200 K": 0.599, "250 K": 0.657, "300 K": 0.698, "400 K": 0.75, "500 K": 0.78, "600 K": 0.799}}, "dielectric_response": {"method": "Perturbation theory in r²SCAN+rVV10 by our DFT code, on a shifted 2×2×2 mesh, with the ions' part from the harmonic modes at Γ. One soft mode can dominate that part in a cell.", "known_error": "These weren't themselves checked against measurements. In 356 oxide cells both constants were a median 2% above those of a method in VASP, whose static constant erred by about 25% against measured oxides. That one was 1.6 to 1.8 times too high for five of nine films with much La or Zr, and only 0.4 to 0.6 of the four highest measured constants, those of Nb₂O₅, SrTa₂O₆, LaLuO₃ and a bismuth borate.", "electronic_dielectric_constant": 3.41, "static_dielectric_constant": 13.2, "mean_born_charges_e": {"In": 3.15, "Mg": 2.15, "O": -1.9, "Si": 3.19, "Zn": 2.15}}, "run_times": ["r²SCAN+rVV10 relaxation, perturbation theory with a field and Allen–Feldman sums in our DFT code (98 atoms): 502 s on 16 vCPUs (AMD EPYC)."]}